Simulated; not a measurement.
{"formula": "LuCd2", "space_group": "P6/mmm", "property": "Bader charges", "method": {"name": "r²SCAN, with Bader's analysis of the density", "program": "our DFT code", "known_error": "In our tests on over 100 crystals, our DFT code's and VASP's mean charges of an element differed by 0.01 e in the median, and by about 0.3 e at most, in perchlorates, where our DFT code's match a calculation with all the electrons."}, "notes": ["A Bader charge is not an oxidation state: in a salt it's usually smaller, and in an alloy it also counts how the atoms share the space.", "Our own script averages the atoms' charges, and gives any maximum of the density on a bond between two like atoms of a non-metal or metalloid to those atoms.", "Electrons between the atoms, as in an electride, count as an atom's unless the density has a maximum there."], "structure": {"cell": {"a": 4.876, "c": 3.359}, "sites": [["Lu", "1a", 0, 0, 0], ["Cd", "2d", "1/3", "2/3", 0.5]], "relaxed_in": "r²SCAN", "starting_structure": "a calculated one from the Materials Project"}, "values": {"mean_charges_e": {"Lu": 1.42, "Cd": -0.71}, "mean_basin_volumes_Å3": {"Lu": 17.8, "Cd": 25.7}}, "ground_state": {"method": "r²SCAN", "program": "our DFT code", "energy_above_hull_meV_per_atom": 0, "magnetic_order": "none"}, "run_times": {"this_property": ["Our DFT code, r²SCAN single point with Bader charges (3 atoms, 3,920 k-points): 18 s on 4 vCPUs (Intel Xeon)."]}}